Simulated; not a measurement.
{"reaction": "Co(acac)(CO)2 + H2 → CoH(CO)2 + Hacac", "what": "Exchange of acac in (acetylacetonato)dicarbonylcobalt with H2, in the gas", "ligands": {"acac": "acetylacetonato", "CO": "carbonyl"}, "about": "Each species is calculated as one uncharged molecule in vacuum, in its lowest form found, whatever its form in a real solid, liquid or vapour. Molecules are chosen to fill series, and some have never been made.", "series": ["Exchange of acac in M(acac)(CO)2 with H2, in the gas", "Exchange of X in Co(CO)2X with H2, in the gas"], "method": {"program": "The DFT code, in Gaussian basis sets, with all electrons and scalar relativity (X2C).", "structures": "Shapes, conformers and spins were searched with the learned potential OrbMol-v2. The lowest few of each spin were then relaxed in PBE0-D3(BJ), which also gave the harmonic vibrations. That used x2c-TZVPPall on C and H, and the energies' basis on other atoms.", "energies": "Single points on those structures, each with a search for lower electronic states, in x2c-TZVPPall (quadruple zeta from K on) with added diffuse functions, and with no counterpoise correction. Open shells are unrestricted, and so is a singlet where that lowers it. Each species has the spin that is lowest in ωB97M-V, which is the main method. ωB97M(2) is a double hybrid. Its second-order term can fail badly for a partly filled d shell, above all in the first row.", "CCSD(T)": "On restricted Hartree–Fock orbitals, in x2c-TZVPPall, plus MP2's change on going to x2c-QZVPPall with added diffuse functions. Hf to Hg instead have cc-pwCVTZ-PP and cc-pwCVQZ-PP, with core potentials. The valence is correlated, with any shells just under it, and the rest is frozen. It isn't extrapolated to a complete basis.", "thermal_terms": "An ideal gas at 1 bar, of rigid rotors with PBE0-D3(BJ)'s unscaled harmonic vibrations. The entropy of modes under about 100 cm⁻¹ is damped by Grimme's formula. Only one conformer counts, so entropies and free energies of floppy molecules are rough. All the methods share these terms, and the spin–orbit shift.", "charges_and_bond_orders": "Intrinsic charges and spin populations come from the DFT code's own form of intrinsic atomic orbitals, and bond orders are Wiberg–Mayer indices in similar orbitals.", "spin_orbit_coupling": "Only degenerate radicals' first-order lowering is counted, from their PBE0 orbitals, or for a free atom from the DFT code's built-in PBE atom."}, "check_against_measurements": "This reaction counts as unchecked, as the check had too few cases like it. On 30 measured exchange enthalpies (nearly all the mean, per ligand, of replacing all of a centre's halides, methyls or hydrides with HF or water), ωB97M-V is off by a mean of 5 kJ/mol (11%), and passes the marks that were set beforehand.", "check_of_the_search": "Of 139 random reactions that were searched again, with 2.5 times the effort and other random starts, 0 of 263 species and 2 of 32 saddles came out over 4 kJ/mol lower. The largest fall in a barrier was 41 kJ/mol (13%). The reaction enthalpies moved by a mean of 0.1 kJ/mol (0.04%). That leaves out 1 whose repeat hadn't ended.", "doubts": ["Some of these results are doubtful; see the notes after them."], "products_less_reactants": {"enthalpy_at_298_K_kJ_per_mol": {"ωB97M-V": 164.3, "PBE0-D3(BJ)": 157.1, "r²SCAN-D4": 180.5, "ωB97M(2)": 187.8, "CCSD(T)": 188.9}, "agreement": "The 5 values agree on its sign. They span 32 kJ/mol, or 19% of ωB97M-V's.", "its_parts_kJ_per_mol": {"ωB97M-V electronic energy": 156.5, "spin–orbit shift": 0.0, "PBE0-D3(BJ) zero-point energy": 14.5, "heating to 298 K": -6.6}, "PBE0-D3(BJ)_entropy_at_298_K_J_per_mol_K": 75, "ωB97M-V_Gibbs_energy_at_1_bar_kJ_per_mol": {"298 K": 142, "500 K": 125, "700 K": 109}, "D3(BJ)_dispersion's_part_of_PBE0's_value_kJ_per_mol": 8.9}, "barrier": {"path": "One step, in the reactant's spin, in which one molecule of the co-reactant binds to the centre, and passes a hydrogen to the leaving ligand's donor atom. No other mechanism was searched, and one may be faster. Oxidative addition followed by reductive elimination, a common path on a centre with d electrons to spare, wasn't searched.", "search": "It's the lowest found in 16 tries with the learned potential OrbMol-v2, refined in PBE0-D3(BJ). Only the potential's own saddle, which lies close by, was followed downhill to both sides.", "check_against_measurements": "This kind of step is unchecked, as the check had no such case. A check on 9 measured activation energies (of β-hydride elimination from alkyls of B, Al and Ga, and of the decay of SiH4, Si2H6 and GeH4) missed its marks, as only 5 gave a saddle in PBE0. With ωB97M-V added for such saddles, 9 of the same cases give one, and ωB97M-V is off by a mean of 10 kJ/mol (6.3%), and most on Si2H6, whose saddle lies under its products. Its changes between like molecules are 83% off, and too few are clear for a verdict.", "notes": ["In enthalpy the saddle lies below the separate products, so parting those takes more than this barrier."], "from_the_separate_reactants_to_the_saddle_without_tunnelling": {"enthalpy_at_298_K_kJ_per_mol": {"ωB97M-V": 105.9, "PBE0-D3(BJ)": 87.6, "r²SCAN-D4": 88.2, "ωB97M(2)": 98.1, "CCSD(T)": 106.7}, "agreement": "The 5 values agree on its sign. They span 19 kJ/mol, or 18% of ωB97M-V's.", "its_parts_kJ_per_mol": {"ωB97M-V electronic energy": 104.2, "spin–orbit shift": 0.0, "PBE0-D3(BJ) zero-point energy": 8.3, "heating to 298 K": -6.6}, "PBE0-D3(BJ)_entropy_at_298_K_J_per_mol_K": -107, "ωB97M-V_Gibbs_energy_at_1_bar_kJ_per_mol": {"298 K": 138, "500 K": 161, "700 K": 186}, "D3(BJ)_dispersion's_part_of_PBE0's_value_kJ_per_mol": -3.3}, "saddle_in_PBE0-D3(BJ)": {"imaginary_wavenumber_cm⁻¹": 955, "breaking": [{"bond": "H–H", "length_Å": 1.01, "order": 0.47}, {"bond": "Co–O", "length_Å": 3.091, "order": 0.05}], "forming": [{"bond": "O–H", "length_Å": 1.241, "order": 0.36}, {"bond": "Co–H", "length_Å": 1.644, "order": 0.22}], "moving_hydrogen's_intrinsic_charge_e": 0.21, "centre's_intrinsic_charge_e": 0.89, "atoms_Å": "Co 0.000 0.000 0.000; C 4.415 -2.582 0.954; C 3.088 -1.882 0.969; O 2.797 -1.311 -0.123; C 2.329 -1.948 2.145; C 0.998 -1.588 2.378; C 0.410 -1.896 3.725; O 0.194 -1.058 1.560; H 4.414 -3.318 0.148; H 4.643 -3.078 1.895; H 5.197 -1.857 0.722; H 2.818 -2.442 2.972; H 1.127 -2.346 4.408; H -0.439 -2.569 3.595; H 0.022 -0.973 4.161; C -0.656 1.699 -0.208; O -0.992 2.768 -0.390; C -0.544 -0.714 -1.608; O -0.810 -1.120 -2.633; H 1.502 0.462 -0.484; H 1.958 -0.402 -0.227"}}, "rates": {"method": "Transition-state theory for this one path, with no tunnelling or recrossing, for a free precursor molecule in 100 Pa of the co-reactant. It's capped where the step or its reverse would outrun the collisions of hard spheres 5 Å across. Oxidative addition followed by reductive elimination, a common path on a centre with d electrons to spare, wasn't searched. It's the forward rate alone, in the high-pressure limit, so a small molecule at a reactor's pressure can be far slower, and a surface far faster. The rates aren't checked against measurements, and an error of 10 kJ/mol changes one 8-fold at 300 °C. The methods share their entropies, whose error can be tenfold too, and isn't in the spread.", "200 °C": {"log10_of_the_rate_per_s": {"ωB97M-V": -7.4, "PBE0-D3(BJ)": -6.5, "r²SCAN-D4": -9.1, "ωB97M(2)": -9.9, "CCSD(T)": -10.0}, "spread_across_methods_in_powers_of_ten": 3.5, "in_ωB97M-V": {"set_by": "the saddle", "ΔH_kJ_per_mol": 103, "log10_of_the_prefactor_of_exp(−ΔH/RT)_per_s": 3.9}}, "300 °C": {"log10_of_the_rate_per_s": {"ωB97M-V": -5.4, "PBE0-D3(BJ)": -3.8, "r²SCAN-D4": -5.6, "ωB97M(2)": -6.3, "CCSD(T)": -6.4}, "spread_across_methods_in_powers_of_ten": 2.6, "in_ωB97M-V": {"set_by": "the saddle", "ΔH_kJ_per_mol": 102, "log10_of_the_prefactor_of_exp(−ΔH/RT)_per_s": 3.9}}, "400 °C": {"log10_of_the_rate_per_s": {"ωB97M-V": -4.0, "PBE0-D3(BJ)": -2.6, "r²SCAN-D4": -3.2, "ωB97M(2)": -3.8, "CCSD(T)": -4.1}, "spread_across_methods_in_powers_of_ten": 1.5, "in_ωB97M-V": {"set_by": "the saddle", "ΔH_kJ_per_mol": 102, "log10_of_the_prefactor_of_exp(−ΔH/RT)_per_s": 3.9}}}, "species": [{"species": "Co(acac)(CO)2", "name": "(acetylacetonato)dicarbonylcobalt", "formula": "C7H7CoO4", "spin": "triplet", "⟨S²⟩_in_ωB97M-V": 2.05, "spins_tried": ["singlet", "triplet"], "electronic_energies_of_other_low_spins_over_this_one_kJ_per_mol": {"singlet": {"ωB97M-V": 7.5, "PBE0-D3(BJ)": 5.9, "r²SCAN-D4": -16.8, "ωB97M(2)": -108.4}}, "starts_relaxed": {"by the learned potential": 50, "by DFT, until clearly higher": 3}, "in_PBE0-D3(BJ)": {"bonds_to_the_centre": [{"ligand": "acac", "count": 1, "binds": "by 2 of its 2 possible donor atoms", "distances_Å": {"Co–O": [1.907, 1.997]}, "sum_of_those_bonds'_orders": 0.51, "ligand's_intrinsic_charge_e": -0.67}, {"ligand": "CO", "count": 2, "distances_Å": {"Co–C": 1.843}, "bond_order": 0.73, "relaxed_force_constant_N_per_m": 182, "ligand's_intrinsic_charge_e": -0.15}], "angles_degrees": {"C–Co–C": [98], "C–Co–O": [101, 127, 128], "O–Co–O": [94]}, "centre's_charge_e": {"intrinsic": 0.96, "Bader": 1.02}, "centre's_intrinsic_spin_population": 1.95, "dipole_moment_D": 2.06, "highest_filled_level_eV": -6.4, "orbital_gap_eV": 4.74, "zero_point_energy_kJ_per_mol": 336.7, "entropy_at_298_K_J_per_mol_K": 507, "strongest_harmonic_infrared_bands_[cm⁻¹,km/mol]": [[1446, 221], [1571, 456], [1652, 556], [2114, 1131], [2177, 584]], "atoms_Å": "Co 0.000 0.000 0.000; C 3.602 -1.845 1.104; C 2.180 -1.383 1.203; O 1.752 -0.726 0.200; C 1.437 -1.686 2.341; C 0.099 -1.313 2.568; C -0.549 -1.717 3.861; O -0.628 -0.655 1.779; H 3.713 -2.470 0.216; H 3.922 -2.402 1.982; H 4.251 -0.978 0.967; H 1.930 -2.253 3.117; H 0.107 -2.314 4.492; H -1.458 -2.279 3.644; H -0.850 -0.818 4.403; C -0.520 1.767 0.072; O -0.877 2.841 0.148; C -1.344 -0.624 -1.098; O -2.204 -1.009 -1.730"}}, {"species": "H2", "name": "hydrogen", "formula": "H2", "smiles": "[H][H]", "spin": "singlet"}, {"species": "CoH(CO)2", "name": "dicarbonylhydridocobalt", "formula": "C2HCoO2", "spin": "triplet", "⟨S²⟩_in_ωB97M-V": 2.036, "spins_tried": ["singlet", "triplet"], "electronic_energies_of_other_low_spins_over_this_one_kJ_per_mol": {"broken-symmetry singlet (a mixture of spins, with ⟨S²⟩ = 0.82 in ωB97M-V)": {"ωB97M-V": 41.6, "PBE0-D3(BJ)": 39.3, "r²SCAN-D4": 26.5, "ωB97M(2)": -18.8}}, "starts_relaxed": {"by the learned potential": 34, "by DFT, until clearly higher": 13}, "in_PBE0-D3(BJ)": {"bonds_to_the_centre": [{"ligand": "H", "count": 1, "distances_Å": {"Co–H": 1.57}, "bond_order": 0.56, "relaxed_force_constant_N_per_m": 182, "ligand's_intrinsic_charge_e": -0.47}, {"ligand": "CO", "count": 2, "distances_Å": {"Co–C": 1.86}, "bond_order": 0.64, "relaxed_force_constant_N_per_m": 172, "ligand's_intrinsic_charge_e": -0.15}], "angles_degrees": {"C–Co–C": [103], "C–Co–H": [104, 152]}, "centre's_charge_e": {"intrinsic": 0.76, "Bader": 0.73}, "centre's_intrinsic_spin_population": 2.03, "dipole_moment_D": 1.96, "highest_filled_level_eV": -6.75, "orbital_gap_eV": 4.18, "zero_point_energy_kJ_per_mol": 54.7, "entropy_at_298_K_J_per_mol_K": 345, "strongest_harmonic_infrared_bands_[cm⁻¹,km/mol]": [[199, 57], [517, 54], [1792, 235], [2129, 1166], [2186, 330]], "atoms_Å": "Co 0.000 0.000 0.000; H 0.634 -0.413 -1.375; C -0.037 1.858 -0.051; O 0.002 2.978 -0.217; C -0.734 -0.399 1.651; O -1.182 -0.659 2.659"}}, {"species": "Hacac", "name": "acetylacetone (enol)", "formula": "C5H8O2", "smiles": "CC(=O)/C=C(/C)O", "spin": "singlet"}], "notes_on_the_results": {"doubts": ["The methods disagree on the spin of Co(acac)(CO)2: the singlet is lower in r²SCAN-D4 and ωB97M(2). Every value is for the triplet.", "The methods disagree on the spin of CoH(CO)2: the broken-symmetry singlet (a mixture of spins, with ⟨S²⟩ = 0.82 in ωB97M-V) is lower in ωB97M(2). Every value is for the triplet.", "CCSD(T) is unsure for CoH(CO)2, whose T1 diagnostic is 0.043."]}, "run_times": ["search over shapes, conformers and spins, with the learned potential OrbMol-v2, 4 runs (2 to 19 atoms): 10 to 319 s each on 4 vCPUs (AMD EPYC).", "PBE0-D3(BJ) relaxations and vibrations, in the DFT code (19 atoms): 1,066 s on 8 vCPUs (AMD EPYC).", "single points in four functionals, with PBE0's charges and bond orders, in the DFT code, 3 runs (19 to 21 atoms): 320 to 752 s each on 8 vCPUs (AMD EPYC).", "PBE0-D3(BJ) relaxations and vibrations, in the DFT code, 3 runs (2 to 15 atoms): 3 to 1,293 s each on 4 vCPUs (AMD EPYC).", "single points in four functionals, with PBE0's charges and bond orders, in the DFT code, 4 runs (2 to 15 atoms): 10 to 114 s each on 4 vCPUs (AMD EPYC).", "CCSD(T) in a triple-zeta basis, and MP2 in a quadruple-zeta one, in the DFT code, 2 runs (19 to 21 atoms): 138 s each on one H200.", "CCSD(T) in a triple-zeta basis, and MP2 in a quadruple-zeta one, in the DFT code (2 atoms): 3 s on 4 vCPUs (AMD EPYC).", "CCSD(T) in a triple-zeta basis, and MP2 in a quadruple-zeta one, in the DFT code (6 atoms): 390 s on 8 vCPUs (AMD EPYC).", "CCSD(T) in a triple-zeta basis, and MP2 in a quadruple-zeta one, in the DFT code (15 atoms): 54 s on 16 vCPUs (AMD EPYC).", "search for the saddle point, with the learned potential OrbMol-v2 (21 atoms): 296 s on 4 vCPUs (AMD EPYC).", "PBE0-D3(BJ) saddle search and vibrations, in the DFT code (21 atoms): 457 s on 8 vCPUs (AMD EPYC)."]}